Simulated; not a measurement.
{"formula": "In4As3P", "space_group": "P-43m", "property": "band gap's change with temperature", "method": {"name": "the non-adiabatic theory of Allen, Heine and Cardona, with r²SCAN's electrons and harmonic phonons from displaced atoms in a supercell, and a learned potential's thermal expansion", "program": "VASP 6.6.1, with our DFT code for the Born charges, the electronic permittivity and the expansion's effect on the gap; UPET 0.3.1 for the learned potentials; phonopy 4.13.0 to test the phonons; and our own scripts for the force constants, the longest polar waves, Fröhlich's estimate and the expansion", "known_error": "In our tests on tetrahedral group IV, III–V and II–VI semiconductors, 12 slopes near 300 K were typically 12% off measurement, mostly too gentle, and 15 zero-point shifts 40% off (most against the values in Miglio et al., arXiv:2011.12765), mostly too large in size, but other crystals may err far more: in LiH the method missed nearly all of the gap's measured fall from 0 to 300 K."}, "notes": ["Each shift, and each change of the cell, is from the static crystal, whose atoms are at rest. A band edge's shift is positive upward in energy. The edges' wave vectors are the ground state's, and a real or warm crystal may order its valleys otherwise. Excitons, spin–orbit coupling and the phonons' anharmonicity are left out.", "The thermal expansion is by the quasi-harmonic approximation to first order, in the learned potential PET-OMAD, on a structure that the potential relaxed and DFT didn't. Its strains are put on the cell that is given, and DFT gives their effect on the gap.", "Such potentials' expansions are typically 10 to 20% off measurement, and sometimes far more.", "The phonons were calculated in one supercell, of 64 atoms and with one wave vector for its electrons, and interpolated to a mesh of 16×16×16, with a correction for longer polar waves.", "The interpolation has the atoms' dipoles but not their quadrupoles, which overstates the piezoelectric coupling to sound, and can steepen the gap's fall by a few hundredths of a meV/K.", "The vibrations are calculated without rVV10, in the cell that was relaxed with it.", "Fröhlich's binding, αħω, is what the field of the polar phonons alone would give a carrier at its band edge, and is only for comparison. Its mass is the square of the mean of √m over directions and over the edge's bands, a polar phonon's energy from the edge.", "The gap at 300 K is the ground state's gap plus the shift, so it has that gap's error."], "caution": "Some of these results are doubtful; see the notes after them.", "values": {"slope_at_300_K_meV_per_K": -0.26, "zero_point_shift_meV": -45, "shift_at_300_K_meV": -98, "change_from_0_to_300_K_meV": -53, "band_gap_at_300_K_in_r²SCAN+rVV10_eV": 0.25, "by_vibrations_at_a_fixed_lattice": {"slope_at_300_K_meV_per_K": -0.18, "zero_point_shift_meV": -26, "shift_at_300_K_meV": -65}, "by_thermal_expansion": {"slope_at_300_K_meV_per_K": -0.09, "zero_point_shift_meV": -20, "shift_at_300_K_meV": -33}, "valence_edge_at_a_fixed_lattice": {"at": "Γ", "slope_at_300_K_meV_per_K": 0.12, "zero_point_shift_meV": 17, "shift_at_300_K_meV": 45}, "conduction_edge_at_a_fixed_lattice": {"at": "Γ", "slope_at_300_K_meV_per_K": -0.05, "zero_point_shift_meV": -8, "shift_at_300_K_meV": -20}, "frohlich_coupling": {"hole": 0.2, "electron": 0.054}, "frohlich_binding_meV": {"hole": 7, "electron": 2}, "frohlich_mass_m_e": {"hole": 0.39, "electron": 0.027}, "mean_electronic_permittivity": 12.1, "mean_static_permittivity": 15.0, "mean_polar_phonon_meV": 32, "mean_phonon_meV": 20, "rms_displacement_along_one_axis_pm": {"P": {"0 K": 5.0, "300 K": 9.8}, "As": {"0 K": 4.2, "300 K": 10.0}, "In": {"0 K": 4.1, "300 K": 10.8}}, "volume_change_in_a_learned_potential_percent": {"0 K": 0.36, "300 K": 0.61}}, "structure": {"cell": {"a": 6.032}, "sites": [["In", "4e", 0.246, 0.246, 0.246], ["As", "3c", 0, 0.5, 0.5], ["P", "1a", 0, 0, 0]], "relaxed_in": "r²SCAN+rVV10", "starting_structure": "an ordered model of a disordered alloy, made by putting other elements into a structure from the Materials Project or the Crystallography Open Database and relaxing it with the learned potential PET-OMat"}, "ground_state": {"method": "r²SCAN+rVV10", "program": "our DFT code", "energy_above_hull_meV_per_atom": 3, "band_gap_eV": 0.35, "magnetic_order": "none"}, "notes_on_the_results": {"notes": ["A second learned potential, PET-MAD, gives its own expansion, likewise of a structure that it relaxed, which moves the gap by −18 meV at 0 K and −29 meV at 300 K, with a slope of −0.074 meV/K.", "Halving that mesh moves the shifts at 0 and 300 K by 4 and 3 meV, and the slope by 0.01 meV/K.", "The gap is narrower than any on which the supercell's one wave vector has been tested, so that may screen the vibrations wrongly.", "In VASP's runs for the vibrations, the gap between the wave vectors of the ground state's edges is 0.37 eV before any shift.", "The remaining notes are on the crystal's structure and ground state.", "In r²SCAN+rVV10, a gap as narrow as this crystal's is often half the real one, or less."]}, "run_times": {"this_property": ["Our DFT code, r²SCAN single point (8 atoms, 256 k-points): 9 s on 4 vCPUs (AMD EPYC).", "Our DFT code, r²SCAN DFPT permittivity and Born charges with their ground state (8 atoms, 256 k-points, 256-point k-mesh for the density and further k-points of its own for the field's response): 25 s on 16 vCPUs (AMD EPYC).", "The learned potential PET-OMAD, relaxation, and quasi-harmonic phonons in supercells (8-atom unit cell): 52 s on 4 vCPUs (AMD EPYC).", "Our DFT code, r²SCAN+rVV10 single point, 7 runs (8 atoms, 256 k-points): 10 to 12 s each on 4 vCPUs, summing to 75 s.", "Our DFT code, r²SCAN+rVV10 single point with band energies, 7 runs (8 atoms, 5×5×5 k-mesh, bands at 26 k-points): 11 to 12 s each on 4 vCPUs (AMD EPYC), summing to 81 s.", "The learned potential PET-MAD, relaxation, and quasi-harmonic phonons in supercells (8-atom unit cell): 65 s on 4 vCPUs (AMD EPYC)."]}}